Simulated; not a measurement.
{"formula": "CsTaPS6", "space_group": "P2_1/c", "property": "spin–orbit splittings at the band edges", "method": {"name": "r²SCAN with spin–orbit coupling", "program": "dft", "known_error": "In our tests on 11 semiconductors with no atom heavier than tellurium, r²SCAN's split-off energies were typically 5% under the measured ones (in Carrier and Wei, arXiv:cond-mat/0403409), while its gaps are usually too narrow, and its spin splittings have had only one test against measurement (Sakano et al., arXiv:1205.3005)."}, "notes": ["The bands, and so the gap, were made self-consistent with spin–orbit coupling, with no atom moved.", "The crystal has an inversion, which with time reversal keeps every level twofold, so no band's spins are split.", "Coordinates of k are in the reciprocal axes of the conventional cell.", "The remaining notes are on the crystal's structure and ground state.", "The gap in r²SCAN+rVV10 is typically 20 to 30% too narrow, by our tests."], "structure": {"cell": {"a": 8.804, "b": 12.421, "c": 17.436, "beta": 99.22}, "sites": [["Cs", "4e", 0.1627, 0.0657, 0.1809], ["Cs", "4e", 0.3064, 0.1175, 0.7814], ["Ta", "4e", 0.161, 0.6818, 0.1372], ["Ta", "4e", 0.4085, 0.7395, 0.0087], ["P", "4e", 0.2196, 0.2437, 0.9932], ["P", "4e", 0.295, 0.7363, 0.3221], ["S", "4e", 0.0158, 0.5445, 0.1574], ["S", "4e", 0.0419, 0.1772, 0.9156], ["S", "4e", 0.1048, 0.705, 0.7506], ["S", "4e", 0.1439, 0.1906, 0.5835], ["S", "4e", 0.1549, 0.6327, 0.997], ["S", "4e", 0.2463, 0.6368, 0.4075], ["S", "4e", 0.3377, 0.6517, 0.6007], ["S", "4e", 0.3415, 0.5696, 0.0709], ["S", "4e", 0.3464, 0.1509, 0.4358], ["S", "4e", 0.3865, 0.1277, 0.0211], ["S", "4e", 0.3971, 0.6538, 0.2413], ["S", "4e", 0.4279, 0.645, 0.8763]], "relaxed_in": "r²SCAN+rVV10", "starting_structure": "a measured one from the Crystallography Open Database"}, "values": {"r²SCAN_gap_without_the_coupling_eV": 1.93, "r²SCAN_gap_with_the_coupling_eV": 1.92, "valence_top_at": "near k = (0.46, 0, −0.33)", "conduction_bottom_at": "Γ", "valence_spin_splitting_meV": 0, "valence_spin_splitting_coefficient_α_eV_Å": 0, "conduction_spin_splitting_meV": 0, "conduction_spin_splitting_coefficient_α_eV_Å": 0}, "ground_state": {"method": "r²SCAN+rVV10", "program": "dft", "energy_above_hull_meV_per_atom": 0, "magnetic_order": "none"}, "notes_on_the_results": {"notes": ["Without the coupling, neither edge is a threefold level that lies clear of the other bands, so no split-off energy is given."]}, "run_times": {"this_property": ["r²SCAN single point, 2 runs (72 atoms): 21 s (6 k-points) and 50 s (24 k-points) on 16 vCPUs (Intel Xeon).", "r²SCAN single point with band energies, 3 runs (72 atoms, 6 k-points): from 1.8 min (bands at 44 k-points) to 2.6 min (bands at 47 k-points) on 16 vCPUs (Intel Xeon), summing to 6.2 min.", "r²SCAN+SOC single point with band energies (72 atoms, 6 k-points, with a search for the band edges over many further k-points): 3.8 min on 16 vCPUs (Intel Xeon).", "Together these used 3.0 vCPU-hours."]}}